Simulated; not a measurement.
{"formula": "Sc3C2", "space_group": "R-3m", "property": "electron–phonon coupling and superconductivity", "method": {"name": "An attempt at harmonic phonons and their coupling to the electrons by linear response in r²SCAN, without spin–orbit coupling, and then at the isotropic Eliashberg equations, with an assumed μ* of 0.13, the conventional value (arXiv:cond-mat/9604124), which we take at the phonons' root mean square energy", "program": "dft", "known_error": "In our tests, several metals that have been made had an imaginary phonon in PBEsol, and of the 48 that didn't, three had one in r²SCAN."}, "notes": ["The second relaxation and the linear response have no dispersion forces."], "caution": "Some of these results are doubtful; see the notes after them.", "structure": {"cell": {"a": 3.355, "c": 25.657}, "sites": [["Sc", "3a", 0, 0, 0], ["Sc", "6c", 0, 0, 0.2368], ["C", "6c", 0, 0, 0.3899]], "relaxed_in": "r²SCAN+rVV10", "starting_structure": "a calculated one, made by putting other elements into a structure from the Materials Project or the Crystallography Open Database and relaxing it with the learned potential PET-OMat"}, "values": {"electron_phonon_coupling_lambda": null, "superconducting_temperature_K": null}, "ground_state": {"method": "r²SCAN+rVV10", "program": "dft", "energy_above_hull_meV_per_atom": 52, "magnetic_order": "none"}, "notes_on_the_results": {"notes": ["No value is given. Its phonons are real at the calculated wavevectors but come out imaginary between them, as they do in a crystal that is nearly unstable, or on a mesh that is too coarse. One such is 0.3i meV, which may be a real instability or the interpolation's fault. There were 5 runs, in which the phonons' mesh, the k-points and the Fermi surface's mesh stood for supercells of the following widths. At 12, 35 and 116 Å, some phonons came out imaginary between the calculated wavevectors, and λ was 0.17. At 13, 39 and 130 Å, some phonons came out imaginary between the calculated wavevectors, and λ was 0.18. At 16, 32 and 129 Å, the softest phonons depended much on their interpolation, and λ was 0.18. At 18, 35 and 142 Å, some phonons came out imaginary between the calculated wavevectors, and λ was 0.18. At 21, 42 and 127 Å, some phonons came out imaginary between the calculated wavevectors. No larger mesh was tried, by our limits on a calculation's memory and time. The last run that gave numbers is the one at 18, 35 and 142 Å.", "The run's numbers follow all the same. They may be far off.", "The DFT code relaxed the crystal again in r²SCAN, where its volume is 1.0% larger. Linear response gave its harmonic phonons and their coupling to the electrons, on a mesh that stands for a supercell 18 Å wide. The electrons' smearing of 0.4 eV, with which the phonons were calculated, can hide a weak charge-density wave. For the sums over the Fermi surface, the phonons and their coupling were interpolated onto a much denser mesh.", "Coupling: λ = 0.18, with 0.25 states per eV per atom at r²SCAN's Fermi level. The phonons that couple have a logarithmic mean of 32.9 meV and a root mean square of 39.7 meV, so λ⟨ω²⟩ = 287 meV². That product goes inversely as the mass of the atoms that move, so it weighs light atoms most, and compares the strength of scattering only between crystals of like masses. The highest phonon is 80.9 meV.", "Phonons under 29.9 meV give half of λ. By wavevector, the 31% of the zone that couples most strongly gives half. The three lowest of the 15 branches give 23%. By the atoms that move, Sc gives 0.13 and C gives 0.05.", "Transition: the isotropic Eliashberg equations give none down to 0.1 K with an assumed repulsion of μ* = 0.13, or even 0.10.", "The coupling makes the electrons 1 + λ = 1.18 times as heavy, and with that their heat capacity over the temperature is γ = 3.51 mJ/(mol K²) per formula unit. The bands alone give a plasma energy of E = 2.0 eV and a Fermi speed of v = 0.33 × 10⁶ m/s, in the mean over directions. With no isotropic transition, no gap, penetration depth or coherence length is given.", "With an eighth of the points on the mesh for the Fermi surface, λ comes out within 1%. The full mesh's density of states is within 3% of the converged one. These numbers are from the run at 18, 35 and 142 Å. At q = (0, 0, 1.5) and q = (0.5, 0, 0.5) in the reciprocal axes of the cell that is given, where a distortion would double the primitive cell, the phonons are merely interpolated, so an instability there could be missed. The usual correction of the interpolated phonons, from a finer mesh of k-points, couldn't be had, so they are interpolated plainly, which can put λ a fifth or more off.", "The remaining notes are on the crystal's structure and ground state.", "Another structure of this formula, one from Alexandria in space group P-3m1, lies 17 meV per atom below the crystal."]}, "run_times": {"this_property": ["r²SCAN single point (5 atoms, 121 k-points): 3 s on 4 vCPUs (AMD EPYC 9R45).", "r²SCAN relaxation, 2 runs (5 atoms): 9 s (578 k-points, 5 steps) and 12 s (1,323 k-points, 2 steps) on 4 vCPUs (Intel Xeon).", "r²SCAN DFPT electron–phonon coupling with its ground state, Boltzmann resistivity and Eliashberg equations (5 atoms, 432 k-points, 16-point q-mesh, 16,000-point fine k- and q-mesh): 12 min on 16 vCPUs (Intel Xeon).", "r²SCAN DFPT electron–phonon coupling with its ground state, Boltzmann resistivity and Eliashberg equations, 3 runs (5 atoms): from 9.1 min (392 k-points, 49-point q-mesh, 25,088-point fine k- and q-mesh) to 24 min (512 k-points, 64-point q-mesh, 32,768-point fine k- and q-mesh) on 60 vCPUs (AMD EPYC), summing to 46 min.", "r²SCAN DFPT electron–phonon coupling with its ground state, Boltzmann resistivity and Eliashberg equations, completed despite an imaginary phonon (5 atoms, 800 k-points, 100-point q-mesh, 21,600-point fine k- and q-mesh): 48 min on 60 vCPUs (AMD EPYC).", "Together these used 97 vCPU-hours."]}}